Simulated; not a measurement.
{"formula": "SbAs3Se6", "space_group": "P2_1/m", "property": "point defect", "of": {"defect": "F on Se's site", "site": ["Se", "2e", 0.984, 0.25, 0.6312]}, "method": {"name": "r²SCAN+rVV10 supercell at one k-point, searched from several starting structures in PBEsol, corrected for its size, and set against HSE06's band edges", "program": "VASP 6.6.1, with our DFT code for the band edges and the permittivity, and pydefect 0.10.1 for the correction", "known_error": "Twenty donors' levels were 0.15 eV from measured ones on average, but the seven deeper than 0.1 eV were 0.4 off and the worst 1.4; formation energies were 0.5 eV off for Schottky and Frenkel pairs, nearly all in halides, and a like calculation of neutral oxygen vacancies was 0.8 eV off."}, "notes": ["F₂ is taken as no richer than at 1000 K and 1 bar, and all else is at 0 K.", "Only the nearest neighbours are listed, so longer bonds may be left out.", "The remaining notes are on the crystal's structure and ground state.", "Without spin–orbit coupling, a narrow gap in r²SCAN+rVV10 of a compound of Sb, Te, Hg or Tl can be too wide as well as too narrow."], "structure": {"cell": {"a": 11.642, "b": 3.809, "c": 12.126, "beta": 107.32}, "sites": [["Sb", "2e", 0.1679, 0.25, 0.4781], ["As", "2e", 0.3645, 0.25, 0.947], ["As", "2e", 0.5882, 0.25, 0.6299], ["As", "2e", 0.9143, 0.25, 0.1488], ["Se", "2e", 0.14, 0.25, 0.9928], ["Se", "2e", 0.2532, 0.25, 0.2959], ["Se", "2e", 0.5602, 0.25, 0.8944], ["Se", "2e", 0.6041, 0.25, 0.437], ["Se", "2e", 0.7385, 0.25, 0.2149], ["Se", "2e", 0.984, 0.25, 0.6312]], "relaxed_in": "r²SCAN+rVV10", "starting_structure": "a calculated one from the Alexandria database"}, "values": {"host_band_gap_eV": 0.94, "stable_charges": [1, -1], "transition_levels": [{"charges": "+1/-1", "above_valence_band_eV": 0.67, "below_conduction_band_eV": 0.27}], "formation_energy_with_fermi_level_at_valence_band_top_eV": {"+1": 0.21, "0": 1.11, "-1": 1.56}, "formation_energy_with_fermi_level_in_mid_gap_eV": 0.68, "growth_for_these_energies": {"favours_the_defect": "most", "chemical_potentials_from_elements_at_0_K_eV": {"F": -3.22, "Se": -0.23}, "in_equilibrium_with": ["the phases into which the crystal would decompose, in its place", "elemental As", "solid As₂Se₃ from the Materials Project", "solid SbF₃ from the Materials Project"]}}, "ground_state": {"method": "r²SCAN+rVV10", "program": "our DFT code", "energy_above_hull_meV_per_atom": 27, "magnetic_order": "none"}, "notes_on_the_results": {"notes": ["Charges from +1 to −1 were calculated, in a supercell of 60 atoms whose images lie 11.4 Å apart. There, at one mean-value k-point, away from Γ, VASP relaxed eleven defect structures with PBEsol, and then, with r²SCAN+rVV10, the best at each charge that the defect held. A relaxation stops, often at its first step in the second functional, once it is predicted to gain under 4 meV more in the first or 8 meV in the second, and that gain is counted. One that runs out of steps may have up to 50 meV left. The size correction (after Kumagai and Oba) uses a static permittivity of 16 to 118 by axis. Of three sites it is on the one that is lowest at a charge of +1, by 0.09 and 0.14 eV in PBEsol. Its other charges were started only there, and on another site its levels may differ. Of the six sites that Se has, only three were calculated.", "Aligned by the mean electrostatic potential, HSE06's valence-band top lies 0.15 eV below r²SCAN+rVV10's, and its conduction-band bottom 0.18 eV above r²SCAN+rVV10's, whose gap is 0.62 eV with the supercell's settings. These values leave out spin–orbit coupling, which narrows the ground state's gap by 0.02 eV. Unless it is said below, a deep level stays put while those edges move, so its depth changes by that edge's shift.", "The level (+1/−1) takes more than one electron at once (negative U), and there the charge 0 lies 0.22 eV higher.", "At a charge of +1, it has 2 Sb at 2.17 to 2.30 Å, where Se had 3 Sb at 2.67 to 3.22 Å and 2 As at 3.20 Å (of which 1 Sb is now 3.65 Å away and 2 As are now 3.84 to 3.93 Å away), and lies 1.0 Å off the site. At a charge of −1, it has 2 Sb at 2.00 to 3.24 Å and 1 As at 2.73 Å, where Se had 3 Sb at 2.67 to 3.22 Å and 2 As at 3.20 Å (of which 1 Sb is now 3.45 Å away and 1 As is now 3.48 Å away), and lies 0.8 Å off the site.", "These energies put the crystal 27 meV per atom above its competing phases of other formulas, which is within the functional's error, so it is taken as level with them, which narrows the chemical potentials' range or fixes them.", "At a charge of 0 the defect can capture an electron from the conduction-band bottom, which frees 0.50 eV. Its luminescence isn't settled, since with the atoms held the charge of −1 didn't stay on the defect, so these numbers are only for information. The atoms then move, by 6.7 amu^½ Å in mass-weighted distance, and give 0.46 eV to phonons, so the emission peaks at 0.04 eV. Of that relaxation, 0.07 eV is the correction for the cell's size, mostly for the ions' polarisation beyond it. The motion and its forces are only those within the cell. By the forces that set off that motion, the phonons' mean energy is 13 meV, and so the Huang–Rhys factor is 35. That makes the band 0.18 eV wide at half its height in the cold, and 0.37 eV at 300 K. The two states' parabolas cross 0.00 eV up, which is the classical barrier to capture without light. Any error in HSE06's gap passes into these energies. This capture is at the level (0/−1), 0.45 eV above the valence-band top and 0.50 eV below the conduction-band bottom. That isn't among the levels above, since the state at a charge of 0 misses being stable by 0.22 eV where it comes nearest. In that state, with one unpaired electron and 37% of the atoms' spin on one Sb, it has 2 Sb at 2.00 to 3.26 Å and 1 As at 2.85 Å, where Se had 3 Sb at 2.67 to 3.22 Å and 2 As at 3.20 Å (of which 1 Sb is now 3.32 Å away and 1 As is now 3.49 Å away), and lies 0.6 Å off the site."]}, "run_times": {"this_property": ["Our DFT code, r²SCAN single point (20 atoms, 18 k-points): 13 s on 4 vCPUs (AMD EPYC).", "Our DFT code, r²SCAN single point (20 atoms, 72 k-points): 13 s on 16 vCPUs (AMD EPYC).", "Our DFT code, r²SCAN single point with band energies, 3 runs (20 atoms, 48 k-points): from 11 s (bands at 24 k-points) to 31 s (bands at 92 k-points) on 16 vCPUs (AMD EPYC), summing to 55 s.", "Our DFT code, r²SCAN single point with band energies (20 atoms, 42 k-points, bands at 4 k-points): 30 s on 4 vCPUs (AMD EPYC).", "Our DFT code, HSE06 single point with band energies (20 atoms, 36 k-points, bands at 5 k-points): 81 min on 32 vCPUs (AMD EPYC).", "Our DFT code, r²SCAN DFPT Γ-point phonons, permittivity and Born charges with their ground state (20 atoms, 72 k-points, further k-points of its own for the field's response): 9.3 min on 16 vCPUs (AMD EPYC).", "Our DFT code, r²SCAN DFPT Γ-point phonons with their ground state (20 atoms, 320 k-points): 11 min on 16 vCPUs (AMD EPYC).", "pydefect, finite-size charge corrections, 12 runs: 2 to 3 s each on 4 vCPUs, summing to 32 s.", "Its runs, timed or not, include those on the perfect crystal, and any on an element, but not those behind its hull of competing phases."]}}